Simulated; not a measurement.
{"formula": "Hf5ZrRu6", "space_group": "Cmmm", "property": "relaxed structure and formation energy", "method": {"name": "r²SCAN", "program": "dft", "known_error": "On alloys and other crystals with few anions or none in our tests, it missed measured formation enthalpies by 0.05 eV per atom and volumes by 1.5% on average. Its competing phases and elements may have used any of our builds. Put on one zero, their energies agreed within 0.13 meV per atom in nine of ten, but about one magnetic run in fifty ended in another state."}, "notes": ["A learned potential took the relaxation's first steps, and DFT finished it. No distortion of lower symmetry was looked for, except any that an order of spins or orbitals brings, so the crystal may be unstable against one.", "The values with spin–orbit coupling rest on a further run, with no atom moved. All the others leave it out.", "The hull is built from a list of measured and predicted phases of these elements, in the same method. Most of those were relaxed by a learned potential and then loosely by DFT, which in a few left the potential's cell as it was.", "In our tests the cohesive energies of 22 transition metals missed by 0.4 eV per atom on average, and a compound carries its elements' errors in proportion.", "The states at the Fermi level are averaged over about 0.1 eV.", "A label such as Hf1 counts that element's sites, in the structure's order.", "The formation energy is relative to hcp Hf, ω-Zr (lower in r²SCAN than its usual form) and hcp Ru.", "Our list of phases has no other structure of this formula, so none was compared."], "values": {"formation_energy_eV_per_atom": -0.839, "energy_above_hull_meV_per_atom": 0, "cohesive_energy_eV_per_atom": 7.11, "band_gap_eV": 0.0, "states_at_fermi_level_per_eV_per_atom": 0.16, "unenhanced_sommerfeld_coefficient_mJ_per_K2_per_mol_of_atoms": 0.38, "density_g_per_cm3": 13.0, "volume_Å3_per_atom": 16.93, "magnetic_order": "none", "formation_energy_with_spin_orbit_eV_per_atom": -0.847, "band_gap_with_spin_orbit_eV": 0.0, "states_at_fermi_level_with_spin_orbit_per_eV_per_atom": 0.16, "dimensions_of_bonding": 3, "is_polar": false, "nearest_neighbours_Å": {"Hf–Ru": 2.79, "Zr–Ru": 2.81}, "neighbours": {"Hf1": "8 Ru at 2.80 Å, 2 Zr at 3.23 Å and 4 Hf at 3.24 Å", "Hf2": "8 Ru (2 at 2.79 and 6 at 2.80 Å) and 6 Hf (2 at 3.23 and 4 at 3.24 Å)", "Hf3": "8 Ru (2 at 2.79, 4 at 2.80 and 2 at 2.81 Å), 4 Hf (2 at 3.22 and 2 at 3.23 Å) and 2 Zr at 3.24 Å", "Zr": "8 Ru at 2.81 Å and 6 Hf (2 at 3.23 and 4 at 3.24 Å)", "Ru1": "6 Hf (4 at 2.80 and 2 at 2.81 Å), 2 Zr at 2.81 Å and 6 Ru (1 at 3.22, 4 at 3.24 and 1 at 3.25 Å)", "Ru2": "7 Hf (2 at 2.79 and 5 at 2.80 Å), 1 Zr at 2.81 Å and 6 Ru (3 at 3.23 and 3 at 3.24 Å)"}, "lowest_mixture_of_other_formulas": [{"formula": "HfRu", "space_group": "Pm-3m", "share_of_atoms": 0.667, "formation_energy_eV_per_atom": -0.864, "structure_is_from": "the Materials Project"}, {"formula": "HfZrRu2", "space_group": "Fm-3m", "share_of_atoms": 0.333, "formation_energy_eV_per_atom": -0.79, "structure_is_from": "the Materials Project"}], "energy_above_that_mixture_meV_per_atom": 0}, "structure": {"cell": {"a": 4.575, "b": 13.727, "c": 6.468}, "sites": [["Hf", "2a", 0, 0, 0], ["Hf", "4i", 0, 0.3333, 0], ["Hf", "4j", 0, 0.3328, 0.5], ["Zr", "2d", 0, 0, 0.5], ["Ru", "4l", 0, 0.5, 0.2489], ["Ru", "8n", 0, 0.1671, 0.2494]], "relaxed_in": "r²SCAN", "before_relaxation": {"source": "a calculated one from the Alexandria database", "space_group": "Cmmm", "cell": {"a": 4.602, "b": 13.801, "c": 6.477}, "sites": [["Hf", "2a", 0, 0, 0], ["Hf", "4i", 0, 0.3334, 0], ["Hf", "4j", 0, 0.3328, 0.5], ["Zr", "2d", 0, 0, 0.5], ["Ru", "4l", 0, 0.5, 0.2484], ["Ru", "8n", 0, 0.1673, 0.2491]]}}, "notes_on_the_results": {"notes": ["The relaxed crystal is itself among the listed phases, one from Alexandria.", "No lower state came from starting with parallel spins."]}, "run_times": {"relaxation_and_ground_state": ["The learned potential PET-MAD, first guess at the structure, which DFT may not use (12 atoms): 9 s on 4 vCPUs (AMD EPYC).", "r²SCAN single point, 5 runs (12 atoms): from 20 s (160 k-points, light settings) to 44 s (432 k-points) on 4 vCPUs (Intel Xeon), summing to 2.6 min.", "r²SCAN relaxation (12 atoms, 192 k-points, 5 steps): 8 s on 16 vCPUs (AMD EPYC).", "r²SCAN single point with band energies (12 atoms, 216 k-points, bands at 214 k-points): 16 s on 16 vCPUs (AMD EPYC).", "r²SCAN single point with density of states (12 atoms, 135 k-points, 1,080-point k-mesh for the density of states): 14 s on 16 vCPUs (AMD EPYC).", "r²SCAN+SOC single point with density of states (12 atoms, 135 k-points, 1,080-point k-mesh for the density of states): 67 s on 16 vCPUs (AMD EPYC).", "Together these used 39 vCPU-minutes."]}}